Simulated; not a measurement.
{"formula": "CaSnIrO6", "space_group": "P-31c", "property": "phonon spectrum", "method": {"name": "harmonic phonons by finite displacements in r²SCAN", "program": "The DFT code for the forces and phonopy 4.13 for the interpolation, with our own scripts for the force constants and sums", "known_error": "In our tests of r²SCAN on magnetic insulators, mostly with a U, the highest optical frequency at Γ, without any longitudinal shift, was typically 1% from the measured one and at worst 35% (17 crystals), and the entropy, which lacks the spins' part, up to 22% too low (4)."}, "notes": ["The force constants are from frozen waves at 6 distinct wavevectors, on a superlattice that is at least 10 Å across.", "Its magnetic state has less symmetry than its space group, as has any distortion that comes with it, which can split modes, and where it makes two kinds of one named point, the softer is listed.", "The LO–TO splitting is from Born charges and ε∞ found by perturbation theory with PBEsol+U, on the crystal as relaxed in PBEsol+U, with a U of 2.5 eV on Ir, so the longitudinal modes and the highest frequency are less sure than the rest.", "The sums over the modes are given whether or not the crystal survives to each temperature, and leave out anharmonicity, thermal expansion and the spins' part.", "An instability between the calculated wavevectors could be missed, as could a weak one to a uniform strain.", "The Debye temperature is that of a Debye spectrum with the same mean frequency, and can lie far from the usual one, which rests on the sound waves.", "The dispersion's lines are in the reciprocal axes of the conventional cell, and run from Γ up to the wave that doubles the primitive cell. A point with * is interpolated, which is least sure for the lowest branches, and can make a real mode imaginary. At ζ = 0 the longitudinal modes have their shift for that direction. The moments make some equivalent directions unlike. Each line is only one of those, and its indices don't say which.", "The values leave out spin–orbit coupling.", "The remaining notes are on the crystal's structure and ground state.", "The magnetic orders were compared without spin–orbit coupling, which is strong on Ir, and can change which is lowest.", "r²SCAN can choose the wrong magnetic order, or give one to a crystal that really has none."], "caution": "The crystal's structure or ground state is in some doubt; see the notes after the results.", "values": {"has_imaginary_modes": false, "highest_frequency_cm-1": 704, "optical_frequencies_at_gamma_cm-1": [65, 66, 87, 107, 112, 171, 171, 181, 194, 195, 198, 200, 219, 221, 254, 254, 256, 258, 261, 268, 274, 308, 311, 312, 319, 323, 333, 456, 457, 458, 458, 496, 499, 499, 501, 507, 512, 560, 564, 568, 572, 593, 595, 596, 616, 618, 620, 622, 688, 697, 704], "frequencies_at_zone_boundary_cm-1": {"A": [44, 44, 44, 44, 61, 61, 110, 110, 185, 185, 185, 185, 207, 207, 210, 210, 236, 236, 256, 256, 258, 258, 275, 275, 314, 314, 319, 319, 325, 325, 456, 456, 458, 458, 501, 501, 502, 502, 506, 506, 564, 564, 569, 569, 594, 594, 618, 618, 620, 620, 682, 682, 701, 701], "M": [56, 65, 68, 87, 92, 101, 141, 155, 159, 162, 170, 172, 193, 197, 203, 203, 213, 227, 240, 241, 249, 250, 268, 280, 288, 308, 311, 318, 357, 370, 455, 456, 459, 460, 491, 496, 514, 515, 565, 565, 569, 574, 575, 585, 596, 600, 601, 609, 622, 635, 649, 664, 679, 681], "L": [67, 67, 76, 76, 94, 94, 148, 148, 168, 168, 170, 170, 186, 186, 203, 203, 218, 218, 244, 244, 259, 259, 264, 264, 300, 300, 314, 314, 364, 364, 456, 456, 459, 459, 494, 494, 514, 514, 566, 566, 570, 570, 581, 581, 600, 600, 603, 603, 626, 626, 659, 659, 680, 680]}, "dispersion_cm-1": {"(ζ, 0, 0)": {"ζ = 0": [0, 0, 0, 65, 66, 87, 107, 112, 171, 174, 181, 194, 198, 200, 204, 219, 221, 254, 255, 258, 261, 268, 269, 274, 311, 311, 319, 323, 327, 333, 456, 457, 458, 458, 499, 499, 500, 507, 512, 559, 563, 568, 572, 580, 593, 595, 596, 617, 620, 622, 633, 688, 697, 704], "ζ = 1/4*": [47, 53, 63, 74, 102, 103, 109, 111, 172, 173, 176, 180, 181, 196, 208, 214, 217, 231, 249, 252, 260, 264, 267, 276, 294, 312, 315, 323, 347, 354, 458, 458, 460, 461, 486, 495, 514, 515, 541, 565, 569, 571, 575, 585, 589, 598, 599, 617, 622, 625, 643, 667, 692, 699], "ζ = 1/2": [56, 66, 69, 87, 92, 101, 142, 156, 160, 162, 171, 173, 192, 197, 203, 203, 214, 226, 240, 242, 250, 251, 269, 280, 285, 305, 316, 321, 356, 368, 456, 457, 461, 462, 491, 495, 516, 516, 566, 568, 568, 574, 575, 586, 595, 599, 601, 609, 623, 637, 649, 662, 688, 689]}, "(ζ, ζ, 0)": {"ζ = 0": [0, 0, 0, 65, 66, 87, 107, 112, 171, 174, 181, 194, 198, 199, 206, 219, 221, 254, 254, 258, 261, 268, 269, 274, 309, 311, 319, 323, 329, 333, 456, 457, 458, 458, 497, 499, 499, 507, 512, 558, 564, 568, 572, 582, 593, 595, 596, 616, 620, 622, 634, 688, 697, 704], "ζ = 1/3*": [81, 83, 87, 87, 97, 105, 135, 143, 149, 150, 180, 187, 188, 197, 198, 204, 207, 209, 241, 243, 253, 267, 268, 270, 295, 295, 312, 314, 361, 370, 446, 454, 479, 479, 490, 490, 504, 509, 567, 567, 571, 572, 576, 591, 596, 597, 602, 602, 640, 641, 648, 651, 684, 686], "ζ = 1/2": [56, 66, 69, 87, 92, 101, 142, 156, 160, 162, 171, 173, 192, 197, 203, 203, 214, 226, 240, 242, 250, 251, 269, 280, 285, 305, 316, 321, 356, 368, 456, 457, 461, 462, 491, 495, 516, 516, 566, 568, 568, 574, 575, 586, 595, 599, 601, 609, 623, 637, 649, 662, 688, 689]}, "(0, 0, ζ)": {"ζ = 0": [0, 0, 0, 65, 66, 87, 107, 112, 171, 171, 194, 195, 198, 200, 215, 219, 221, 254, 254, 256, 258, 261, 274, 279, 308, 311, 312, 319, 323, 333, 456, 457, 458, 458, 496, 499, 501, 504, 507, 512, 560, 564, 568, 572, 593, 596, 616, 618, 620, 622, 661, 688, 697, 704], "ζ = 1/4*": [23, 23, 34, 59, 60, 80, 108, 112, 175, 176, 192, 192, 201, 202, 215, 218, 222, 250, 254, 256, 258, 260, 273, 278, 310, 314, 316, 318, 322, 331, 456, 457, 458, 458, 497, 500, 503, 504, 505, 510, 561, 566, 567, 571, 593, 596, 616, 618, 620, 622, 668, 689, 698, 703], "ζ = 1/2": [44, 44, 44, 44, 61, 61, 110, 110, 185, 185, 185, 185, 207, 207, 210, 210, 236, 236, 256, 256, 258, 258, 275, 275, 314, 314, 319, 319, 325, 325, 456, 456, 458, 458, 501, 501, 502, 502, 506, 506, 564, 564, 569, 569, 594, 594, 618, 618, 620, 620, 682, 682, 701, 701]}}, "density_of_states": {"bin_width_cm-1": 40, "percent_of_modes": [0, 6, 6, 3, 10, 8, 10, 7, 3, 1, 0, 7, 8, 1, 13, 8, 4, 4]}, "mean_frequency_cm-1": 366, "mean_frequency_by_element_cm-1": {"Ca": 196, "Sn": 194, "Ir": 199, "O": 451}, "debye_temperature_of_the_mean_frequency_K": 702, "widest_gap_cm-1": 73, "branch_groups": [{"branches": 30, "range_cm-1": [0, 373], "kinetic_energy_percent": {"O": 44, "Ca": 20, "Sn": 18, "Ir": 18}}, {"branches": 4, "range_cm-1": [446, 479], "kinetic_energy_percent": {"O": 97}}, {"branches": 20, "range_cm-1": [485, 704], "kinetic_energy_percent": {"O": 94}}], "zero_point_energy_meV_per_atom": 68.0, "vibrational_free_energy_meV_per_atom": {"50 K": 68, "100 K": 66, "200 K": 57, "298 K": 41, "600 K": -45, "1000 K": -213}, "vibrational_entropy_J_per_K_mol_atoms": {"50 K": 1.5, "100 K": 4.9, "200 K": 12.5, "298 K": 19.3, "600 K": 34.1, "1000 K": 46.2}, "isochoric_heat_capacity_J_per_K_mol_atoms": {"50 K": 2.9, "100 K": 7.6, "200 K": 14.7, "298 K": 18.8, "600 K": 23.0, "1000 K": 24.2}, "isochoric_specific_heat_at_298_K_J_per_g_K": 0.379, "mean_on_site_force_constant_N_per_m": {"Ca": 99, "Sn": 385, "Ir": 753, "O": 219}, "rms_displacement_along_one_axis_at_298_K_Å": {"Ca": 0.085, "Sn": 0.073, "Ir": 0.065, "O": 0.087}, "rms_displacement_along_one_axis_at_0_K_Å": {"Ca": 0.049, "Sn": 0.033, "Ir": 0.028, "O": 0.056}, "rms_displacement_by_axis_at_298_K_Å": {"Ca": {"c": 0.078, "perpendicular to c": 0.088}, "Sn": {"c": 0.089, "perpendicular to c": 0.063}, "Ir": {"c": 0.076, "perpendicular to c": 0.058}, "O": {"c": 0.092, "perpendicular to c": 0.084}}}, "structure": {"cell": {"a": 5.291, "c": 9.866}, "sites": [["Ca", "2b", 0, 0, 0], ["Sn", "2c", "1/3", "2/3", 0.25], ["Ir", "2d", "2/3", "1/3", 0.25], ["O", "12i", 0.0196, 0.3752, 0.6412]], "relaxed_in": "r²SCAN", "starting_structure": "a calculated one from the Alexandria database"}, "ground_state": {"method": "r²SCAN", "program": "dft", "energy_above_hull_meV_per_atom": 42, "magnetic_order": "antiferromagnetic", "kind_of_order_is_decided_in_this_method": false}, "notes_on_the_results": {"notes": ["The optical frequencies at Γ are without the shift of the longitudinal modes, which takes none above the highest.", "The zone's boundary is listed only where a wave doubles the cell. The softest mode there has 45% of its kinetic energy on Ir, 28% on Sn and 21% on O, and moves the atoms mostly perpendicular to c.", "The forces are those of its calculated antiferromagnetic order at 0 K.", "The remaining notes are on the crystal's structure and ground state.", "The magnetic order is undecided, since the states that were compared may fill their orbitals differently.", "Without a U, the gap in r²SCAN of a compound with moments on an open d shell can be several times too narrow."]}, "run_times": {"this_property": ["r²SCAN single point, 134 runs (spin-polarised): from 41 s (36 atoms, 128 k-points) to 2.3 min (72 atoms, 64 k-points) on 16 vCPUs (AMD EPYC), summing to 3.7 h.", "PBEsol+U single point, 6 runs (36 atoms, 24 k-points, spin-polarised): 27 to 68 s each on 4 vCPUs (AMD EPYC), summing to 4.8 min.", "PBEsol+U single point, 2 runs (36 atoms, spin-polarised): 22 s (96 k-points) and 25 s (90 k-points) on 16 vCPUs (AMD EPYC).", "PBEsol+U search for the lowest filling of the orbitals (36 atoms, 6 k-points, spin-polarised, light settings): 19 s on 4 vCPUs (AMD EPYC).", "PBEsol+U relaxation (36 atoms, 54 k-points, spin-polarised, 5 steps): 38 s on 16 vCPUs (AMD EPYC).", "PBEsol+U single point with band energies, 3 runs (36 atoms, 90 k-points, spin-polarised): from 34 s (bands at 15 k-points) to 73 s (bands at 95 k-points) on 16 vCPUs (AMD EPYC), summing to 2.4 min.", "PBEsol+U DFPT permittivity and Born charges with their ground state (36 atoms, 90 k-points, further k-points of its own for the field's response, spin-polarised): 4.2 min on 16 vCPUs (AMD EPYC).", "phonopy, phonon spectrum and thermal properties from given force constants (18 atoms): 5 s on 4 vCPUs (AMD EPYC).", "phonopy, phonon density of states from given force constants (18 atoms): 3 s on 4 vCPUs (AMD EPYC).", "phonopy, phonon dispersion from given force constants (18 atoms): 2 s on 4 vCPUs (AMD EPYC).", "Together these used 61 vCPU-hours."]}}